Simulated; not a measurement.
{"formula": "C8H12HgN2S2", "space_group": "C2/c", "property": "relaxed structure and formation energy", "method": {"name": "r²SCAN+rVV10", "program": "dft", "known_error": "On molecular and organic crystals with hydrogen in our tests, none with a Hubbard U, it put 14 formation energies 0.1 eV per atom below their measured enthalpies, and made volumes 5% too small, on average. Its competing phases and elements may have used one too. Put on one zero, their energies agreed within 0.13 meV per atom in nine of ten, but about one magnetic run in fifty ended in another state."}, "notes": ["The values with spin–orbit coupling rest on a further run, with no atom moved. All the others leave it out.", "The hull is built from a list of measured and predicted phases of these elements, in the same method. Most of those were relaxed by a learned potential and then loosely by DFT, which in a few left the potential's cell as it was.", "The formation energy leaves out zero-point energy, which matters with so much hydrogen, and in our tests those of compounds rich in N–H bonds lay 0.06 to 0.19 eV per atom below their measured enthalpies.", "An organic compound can lie far above the hull and still keep, since its bonds change only over high barriers.", "The groups are judged by their atoms' distances, and leave out bonds to metals.", "A label such as H1 counts that element's sites, in the structure's order.", "Our list of phases has no other structure of this formula, so none was compared.", "The gap in r²SCAN+rVV10 is typically 20 to 30% too narrow, by our tests."], "structure": {"cell": {"a": 12.804, "b": 7.005, "c": 11.581, "beta": 101.73}, "sites": [["N", "8f", 0.0601, 0.2366, 0.1536], ["H", "8f", 0.0487, 0.2546, 0.0646], ["H", "8f", 0.0341, 0.0638, 0.6616], ["H", "8f", 0.0812, 0.0805, 0.3666], ["H", "8f", 0.1401, 0.2152, 0.1809], ["H", "8f", 0.1416, 0.4452, 0.6085], ["H", "8f", 0.2166, 0.1416, 0.6925], ["Hg", "4e", 0, 0.5305, 0.25], ["C", "8f", 0.0005, 0.0718, 0.1845], ["C", "8f", 0.1889, 0.3597, 0.5604], ["C", "8f", 0.2064, 0.4246, 0.4517], ["C", "8f", 0.2312, 0.1876, 0.6077], ["S", "8f", 0.1522, 0.3554, 0.8929]], "relaxed_in": "r²SCAN+rVV10", "before_relaxation": {"source": "a measured one from the Crystallography Open Database", "space_group": "C2/c", "cell": {"a": 13.147, "b": 7.121, "c": 11.63, "beta": 102.61}, "sites": [["N", "8f", 0.0541, 0.2262, 0.1522], ["H", "8f", 0.034, 0.24, 0.065], ["H", "8f", 0.038, 0.052, 0.669], ["H", "8f", 0.072, 0.063, 0.356], ["H", "8f", 0.131, 0.209, 0.177], ["H", "8f", 0.142, 0.426, 0.602], ["H", "8f", 0.22, 0.138, 0.683], ["Hg", "4e", 0, 0.5219, 0.25], ["C", "8f", 0.0024, 0.0644, 0.1878], ["C", "8f", 0.1874, 0.3521, 0.5593], ["C", "8f", 0.205, 0.4173, 0.4528], ["C", "8f", 0.2324, 0.185, 0.6065], ["S", "8f", 0.1464, 0.3644, 0.8911]]}}, "values": {"formation_energy_eV_per_atom": -0.088, "energy_above_hull_meV_per_atom": 149, "cohesive_energy_eV_per_atom": 4.34, "band_gap_eV": 2.48, "gap_is_direct": false, "least_direct_gap_eV": 2.51, "density_g_per_cm3": 2.62, "volume_Å3_per_atom": 10.17, "magnetic_order": "none", "formation_energy_with_spin_orbit_eV_per_atom": -0.089, "band_gap_with_spin_orbit_eV": 2.49, "least_direct_gap_with_spin_orbit_eV": 2.53, "covalent_groups_of_non_metals_per_formula_unit": {"C2H8N2": 1, "C6H4S2": 1}, "dimensions_of_bonding": 1, "is_polar": false, "nearest_neighbours_Å": {"N–H": 1.02, "H–C": 1.08, "C–C": 1.39, "C–S": 1.77, "Hg–S": 2.42}, "neighbours": {"N": "2 H at 1.02 Å (105° apart), 1 C at 1.47 Å and 1 Hg at 2.54 Å (C–N–Hg 108°)", "H1": "1 N at 1.02 Å, facing 1 S at 2.70 Å (N–H···S 142°)", "H2, H3, H5 and H6": "1 C at 1.08 to 1.10 Å", "H4": "1 N at 1.02 Å, facing 1 S at 3.00 Å (N–H···S 146°)", "Hg": "2 S at 2.42 Å and 2 N at 2.54 Å [HgS₂N₂, with angles of 71, 104, 107 and 141°]", "C1": "2 H at 1.09 and 1.10 Å (107° apart), 1 N at 1.47 Å and 1 C at 1.52 Å (N–C–C 111°)", "C2 and C4": "1 H at 1.08 to 1.09 Å and 2 C at 1.39 to 1.40 Å (C–C–C 121°)", "C3": "2 C at 1.40 Å (118° apart) and 1 S at 1.77 Å", "S": "1 C at 1.77 Å and 1 Hg at 2.42 Å (C–S–Hg 100°)"}, "lowest_mixture_of_other_formulas": [{"formula": "(NH4)2S", "space_group": "Fm-3m", "share_of_atoms": 0.44, "formation_energy_eV_per_atom": -0.377, "structure_is_from": "OQMD"}, {"formula": "C", "share_of_atoms": 0.28}, {"formula": "CH4", "space_group": "I-43m", "share_of_atoms": 0.2, "formation_energy_eV_per_atom": -0.258, "structure_is_from": "the Materials Project"}, {"formula": "HgS", "space_group": "P3_221", "share_of_atoms": 0.08, "formation_energy_eV_per_atom": -0.242, "structure_is_from": "the Materials Project"}], "energy_above_that_mixture_meV_per_atom": 149}, "measured": ["Measured at 298 K: a = 13.147 Å, b = 7.121 Å, c = 11.630 Å and β = 102.61° (Inorganic Chemistry, 2012; COD 4327812). The relaxed volume is 4.3% smaller. In the measured cell, the relaxed fractional coordinates put every atom but H within 0.11 Å of its measured place, and every H within 0.22 Å. A measured place of H is often rough, above all where it was found with X-rays, which hardly see H and put it too near the atom that it is bonded to."], "notes_on_the_results": {"notes": ["DFT reaches this structure both by itself and after a learned potential has taken the relaxation's first steps. No distortion of lower symmetry was looked for, except any that an order of spins or orbitals brings, so the crystal may be unstable against one.", "The strongest bonds, judged by their lengths, form chains, and the shortest contact between those is H–H at 2.36 Å. Between atoms other than H it is S–S at 3.48 Å.", "The formation energy is relative to N₂ molecules, H₂ molecules, solid Hg, graphite and orthorhombic S₈.", "No moments survive from a start with parallel spins.", "The band gap is indirect, from Γ to the zone-boundary point k = (0.5, 0.5, −0.5). The least direct gap lies at the zone-boundary point k = (0.5, 0.5, −0.5). Here k is in the reciprocal axes of the conventional cell."]}, "run_times": {"relaxation_and_ground_state": ["The learned potential PET-MAD, first guess at the structure, which DFT may not use (50 atoms): 25 s on 4 vCPUs (Intel Xeon).", "r²SCAN+rVV10 single point, 3 runs (50 atoms): from 10 s (18 k-points) to 17 s (24 k-points, spin-polarised) on 16 vCPUs (AMD EPYC), summing to 40 s.", "r²SCAN+rVV10 relaxation, 4 runs (50 atoms): from 12 s (18 k-points, 5 steps) to 28 s (24 k-points, 13 steps) on 16 vCPUs (AMD EPYC), summing to 77 s.", "r²SCAN+rVV10 single point with band energies, 2 runs (50 atoms, 24 k-points): 8 s (bands at 13 k-points) and 17 s (bands at 55 k-points) on 16 vCPUs (AMD EPYC).", "r²SCAN+rVV10+SOC single point with band energies (50 atoms, 18 k-points, bands at 11 k-points): 21 s on 16 vCPUs (AMD EPYC).", "Together these used 45 vCPU-minutes."]}}